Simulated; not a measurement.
{"formula": "C8H22I6N2Sn2", "space_group": "C2/c", "property": "relaxed structure and formation energy", "method": {"name": "r²SCAN+rVV10", "program": "dft", "known_error": "On molecular and organic crystals with hydrogen in our tests, none with a Hubbard U, it put 14 formation energies 0.1 eV per atom below their measured enthalpies, and made volumes 5% too small, on average. Its competing phases and elements may have used any of our builds. Put on one zero, their energies agreed within 0.13 meV per atom in nine of ten, but about one magnetic run in fifty ended in another state."}, "notes": ["The values with spin–orbit coupling rest on a further run, with no atom moved. All the others leave it out.", "The hull is built from a list of measured and predicted phases of these elements, in the same method. Most of those were relaxed by a learned potential and then loosely by DFT, which in a few left the potential's cell as it was.", "The formation energy leaves out zero-point energy, which matters with so much hydrogen, and in our tests those of compounds rich in N–H bonds lay 0.06 to 0.19 eV per atom below their measured enthalpies.", "The groups are judged by their atoms' distances, and leave out bonds to metals.", "A label such as H1 counts that element's sites, in the structure's order.", "Our list of phases has no other structure of this formula, so none was compared.", "The gap in r²SCAN+rVV10 is typically 20 to 30% too narrow, by our tests.", "With spin–orbit coupling a gap in r²SCAN+rVV10 is usually too narrow, so it needn't be nearer the real one than the gap without."], "caution": "Some of these results are doubtful; see the notes after them.", "values": {"formation_energy_eV_per_atom": -0.306, "energy_above_hull_meV_per_atom": 34, "cohesive_energy_eV_per_atom": 3.76, "band_gap_eV": 2.61, "gap_is_direct": false, "least_direct_gap_eV": 2.71, "density_g_per_cm3": 3.31, "volume_Å3_per_atom": 14.36, "magnetic_order": "none", "formation_energy_with_spin_orbit_eV_per_atom": -0.302, "band_gap_with_spin_orbit_eV": 2.47, "least_direct_gap_with_spin_orbit_eV": 2.57, "covalent_groups_of_non_metals_per_formula_unit": {"C8H22N2": 1}, "dimensions_of_bonding": 1, "is_polar": false, "nearest_neighbours_Å": {"N–H": 1.03, "H–C": 1.09, "H–I": 2.62, "Sn–I": 2.91}, "neighbours": {"N": "3 H at 1.03 Å and 1 C at 1.50 Å", "H1, H2, H3, H4, H6, H7, H8 and H11": "1 C at 1.09 to 1.10 Å", "H5 and H9": "1 N at 1.03 Å, facing 1 I at 2.62 to 2.72 Å (N–H···I 154 to 170°)", "H10": "1 N at 1.03 Å, facing 1 I at 2.83 Å (N–H···I 146°)", "Sn": "5 I at 2.91 to 3.28 Å [SnI₅ square pyramid; 1 more I at 3.71 Å]", "C1, C2 and C3": "2 H at 1.10 Å (106° apart) and 2 C at 1.51 to 1.53 Å (C–C–C 112 to 114°)", "C4": "2 H at 1.09 Å (109° apart), 1 N at 1.50 Å and 1 C at 1.51 Å (N–C–C 111°)", "I1": "2 H at 2.72 Å (bonded to other atoms) and 2 Sn at 3.28 Å (Sn–I–Sn 165°)", "I2": "2 Sn at 3.10 Å (114° apart)", "I3": "1 H at 2.83 Å (bonded to another atom) and 1 Sn at 2.91 Å", "I4": "1 H at 2.62 Å (bonded to another atom) and 2 Sn at 3.09 and 3.28 Å (Sn–I–Sn 100°)"}, "lowest_mixture_of_other_formulas": [{"formula": "CH4", "space_group": "I-43m", "share_of_atoms": 0.438, "formation_energy_eV_per_atom": -0.258, "structure_is_from": "the Materials Project"}, {"formula": "NH4I", "space_group": "P4/nmm", "share_of_atoms": 0.3, "formation_energy_eV_per_atom": -0.499, "structure_is_from": "the Materials Project"}, {"formula": "SnI2", "space_group": "P3m1", "share_of_atoms": 0.15, "formation_energy_eV_per_atom": -0.523, "structure_is_by_analogy": true}, {"formula": "C", "share_of_atoms": 0.113}], "energy_above_that_mixture_meV_per_atom": 34}, "structure": {"cell": {"a": 21.058, "b": 13.374, "c": 8.639, "beta": 109.21}, "sites": [["N", "8f", 0.1493, 0.2249, 0.185], ["H", "8f", 0.0274, 0.3974, 0.0497], ["H", "8f", 0.0501, 0.4392, 0.7094], ["H", "8f", 0.0501, 0.3336, 0.2375], ["H", "8f", 0.067, 0.4912, 0.3907], ["H", "8f", 0.1, 0.2075, 0.1694], ["H", "8f", 0.1261, 0.3172, 0.9782], ["H", "8f", 0.1426, 0.478, 0.136], ["H", "8f", 0.1646, 0.4118, 0.3204], ["H", "8f", 0.1691, 0.1676, 0.1349], ["H", "8f", 0.1744, 0.2266, 0.3093], ["H", "8f", 0.2087, 0.3302, 0.1189], ["Sn", "8f", 0.0982, 0.0835, 0.6298], ["C", "8f", 0.0374, 0.4914, 0.2598], ["C", "8f", 0.059, 0.4024, 0.1788], ["C", "8f", 0.1328, 0.4085, 0.1914], ["C", "8f", 0.1559, 0.3232, 0.1077], ["I", "4e", 0, 0.1148, 0.25], ["I", "4e", 0, 0.7911, 0.25], ["I", "8f", 0.1663, 0.2721, 0.6219], ["I", "8f", 0.2003, 0.0247, 0.9659]], "relaxed_in": "r²SCAN+rVV10", "before_relaxation": {"source": "a measured one from the Crystallography Open Database", "space_group": "C2/c", "cell": {"a": 21.023, "b": 13.427, "c": 8.68, "beta": 108.82}, "sites": [["N", "8f", 0.1516, 0.2238, 0.188], ["H", "8f", 0.0321, 0.3975, 0.0669], ["H", "8f", 0.0489, 0.4498, 0.7162], ["H", "8f", 0.0517, 0.3404, 0.2294], ["H", "8f", 0.0634, 0.491, 0.3733], ["H", "8f", 0.1095, 0.2097, 0.1715], ["H", "8f", 0.1297, 0.3194, 0.9954], ["H", "8f", 0.1416, 0.4692, 0.1459], ["H", "8f", 0.1607, 0.4099, 0.3036], ["H", "8f", 0.1697, 0.177, 0.1465], ["H", "8f", 0.1726, 0.228, 0.292], ["H", "8f", 0.2024, 0.3328, 0.113], ["Sn", "8f", 0.0973, 0.0839, 0.6295], ["C", "8f", 0.0376, 0.4895, 0.2597], ["C", "8f", 0.0594, 0.4009, 0.1792], ["C", "8f", 0.1334, 0.4072, 0.1912], ["C", "8f", 0.1567, 0.3218, 0.1081], ["I", "4e", 0, 0.1131, 0.25], ["I", "4e", 0, 0.7912, 0.25], ["I", "8f", 0.1654, 0.2704, 0.6216], ["I", "8f", 0.1983, 0.0245, 0.9608]]}}, "measured": ["Measured at 100 K: a = 21.023 Å, b = 13.427 Å, c = 8.680 Å and β = 108.82° (Spanopoulos et al., Journal of the American Chemical Society, 2020; COD 4134837). The relaxed volume is 0.9% smaller. In the measured cell, the relaxed fractional coordinates put every atom but H within 0.05 Å of its measured place, and every H within 0.20 Å. A measured place of H is often rough, above all where it was found with X-rays, which hardly see H and put it too near the atom that it is bonded to."], "notes_on_the_results": {"notes": ["DFT reaches this structure both by itself and after a learned potential has taken the relaxation's first steps. No distortion of lower symmetry was looked for, except any that an order of spins or orbitals brings, so the crystal may be unstable against one.", "Through its 5 I, Sn shares corners with 4 Sn (Sn–I–Sn 100 to 165°). That count leaves out N and C.", "The strongest bonds, judged by their lengths, form chains and separate C₈H₂₂N₂ groups, and the shortest contact between those is H–H at 2.23 Å. That joins two of one kind of part, and not parts of different kinds. Between atoms other than H it is N–I at 3.64 Å.", "The formation energy is relative to N₂ molecules, H₂ molecules, grey Sn, graphite and solid I₂.", "No moments survive from a start with parallel spins.", "The band gap is indirect, from a point near k = (1.07, 0, −0.4) to Γ. The least direct gap lies at Γ. Here k is in the reciprocal axes of the conventional cell.", "Its band edges weren't searched for again with spin–orbit coupling, so its gap with that may be too wide."]}, "run_times": {"relaxation_and_ground_state": ["The learned potential PET-MAD, first guess at the structure, which DFT may not use (80 atoms): 43 s on 4 vCPUs (AMD EPYC).", "r²SCAN+rVV10 single point, 3 runs (80 atoms, 9 k-points): from 11 s to 20 s (spin-polarised) on 16 vCPUs (AMD EPYC), summing to 49 s.", "r²SCAN+rVV10 relaxation, 3 runs (80 atoms): from 30 s (9 k-points, 9 steps) to 41 s (9 k-points, 10 steps) on 16 vCPUs (AMD EPYC), summing to 1.7 min.", "r²SCAN+rVV10 single point with band energies, 2 runs (80 atoms, 9 k-points): 28 s (bands at 21 k-points) and 29 s (bands at 51 k-points) on 16 vCPUs (AMD EPYC).", "r²SCAN+rVV10+SOC single point with band energies (80 atoms, 9 k-points, bands at 9 k-points): 44 s on 16 vCPUs (AMD EPYC).", "Together these used 71 vCPU-minutes."]}}